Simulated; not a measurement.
{"formula": "CsLiPbSe2", "space_group": "C2/m", "property": "refractive index and optical absorption", "method": {"name": "r²SCAN+rVV10 by independent particles, moved to HSE06's gap, without excitons, local fields, phonons or spin–orbit coupling", "program": "dft", "known_error": "In our tests on 54 crystals with direct gaps over 1.2 eV, it missed the refractive index measured below the gap by 3% on average, while Abbe numbers were about a quarter too high, and absorption near the edge was often only half the measured."}, "notes": ["If p, d or f levels of Pb form a band edge, spin–orbit coupling mixes them, which can shrink the spread between polarisations.", "The onsets share the error of HSE06's gap. In our tests on 56 compounds of Tl, Pb or Bi, HSE06 without spin–orbit coupling missed the measured gap by 0.5 eV on average, and was usually too wide.", "Coordinates of k are in the reciprocal axes of the conventional cell.", "The remaining notes are on the crystal's structure and ground state.", "Without spin–orbit coupling, the gap in r²SCAN+rVV10 of a compound of Pb, Bi or Po can be far wider than the real one, as it is in PbTe and Bi₂Te₃.", "With spin–orbit coupling a gap in r²SCAN+rVV10 is usually too narrow, so it needn't be nearer the real one than the gap without."], "caution": "Some of these results are doubtful; see the notes after them.", "values": {"refractive_index_at_long_wavelengths": 2.32, "electronic_permittivity": 5.37, "refractive_index_at_589_nm": 2.55, "refractive_index_at_589_nm_by_polarisation": {"at 36° from c": 2.44, "along b": 2.55, "at 36° from a": 2.66}, "birefringence_at_long_wavelengths": 0.096, "birefringence_at_589_nm": 0.223, "abbe_number": null, "onset_of_direct_absorption_at_1_per_μm_eV": 2.32, "onset_above_band_gap_eV": 0.14, "onset_of_direct_absorption_at_10_per_μm_eV": 3.12, "direct_absorption_at_589_nm_per_μm": 0, "efficiency_of_an_ideal_solar_cell_0.5_μm_thick_by_direct_absorption_percent": 14.4}, "structure": {"cell": {"a": 15.269, "b": 4.474, "c": 9.86, "beta": 90.69}, "sites": [["Cs", "4i", 0.1616, 0, 0.1815], ["Li", "4i", 0.1937, 0, 0.5654], ["Pb", "4i", 0.4468, 0, 0.2874], ["Se", "4i", 0.1515, 0, 0.8194], ["Se", "4i", 0.3624, 0, 0.5313]], "relaxed_in": "r²SCAN+rVV10", "starting_structure": "a calculated one from the Alexandria database"}, "ground_state": {"method": "r²SCAN+rVV10", "program": "dft", "energy_above_hull_meV_per_atom": 28, "magnetic_order": "none"}, "notes_on_the_results": {"notes": ["Every transition is moved up by 0.31 eV, which makes the least direct gap 2.28 eV, as in HSE06. The band gap in HSE06 is 2.18 eV, and without phonons nothing is absorbed between the two.", "The transition across r²SCAN+rVV10's least direct gap, at the zone-boundary point k = (1, 0, 0), is allowed: its Kane energy 2|p|²/m is 1.07 eV, as a mean over polarisations.", "Some polarisation reaches 1 per μm at 2.28 eV, and at 2.76 eV all of them do, a spread of 0.48 eV. The first polarisation lies at 20° from a and the last at 35° from c, 75° apart.", "Up to 9 eV, the mean ε₂, smoothed by 0.1 eV, has a peak of 10 at 5.0 eV.", "The mean index rises by 0.2379 from 656 to 486 nm, for an Abbe number of 6.5, which doesn't count, since the crystal absorbs at or near those wavelengths.", "Sunlight (AM1.5G) offers 11.0 mA/cm² above the band gap of 2.18 eV, of which a film 500 nm thick on a mirror, with no reflection at its front, absorbs 8.4 by direct transitions. With only the radiative loss of a perfect absorber with that gap, a film's efficiency would be 14.4%.", "Spin–orbit coupling, which is left out, narrows the least direct gap by 0.23 eV, and may move the onsets by as much. The absorption at 589 nm could then be much stronger.", "The remaining notes are on the crystal's structure and ground state.", "The crystal's strongest bonds, judged by their lengths, formed layers before its relaxation, and now form a three-dimensional network."]}, "run_times": {"this_property": ["HSE06 single point with band energies (10 atoms, 30 k-points, bands at 6 k-points): 19 s on 16 vCPUs (Intel Xeon).", "r²SCAN+rVV10 single point with independent-particle optics (10 atoms, 60 k-points, 117 bands, k·p interpolation between the k-points): 88 s on 4 vCPUs (Intel Xeon).", "r²SCAN+rVV10 single point with independent-particle optics (10 atoms, 60 k-points, 1 k-point for the optics, 21 empty bands): 52 s on 4 vCPUs (Intel Xeon).", "Together these used 14 vCPU-minutes."]}}